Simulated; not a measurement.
{"molecule": "RuCl2Br2", "what": "The cross section and rate for the ionisation of dibromodichlororuthenium by electrons, with its polarisability, in the gas", "formula": "Br2Cl2Ru", "about": "Each species is calculated as one molecule in vacuum, in its lowest form found. Molecules are chosen to fill series, and some have never been made.", "series": ["The ions of MCl2Br2, in the gas", "The ions of RuCl2X2, in the gas", "The ions of RuClₙBr2, in the gas", "The ions of RuCl₄₋ₙBrₙ, in the gas", "The ions of RuCl2Brₙ, in the gas"], "method": {"structure": "The lowest form found of the neutral, a singlet, from starts that the learned potential OrbMol-v2 proposed. It was relaxed in ωB97X-D3(BJ), in PySCF.", "cross_section": "The binary-encounter-Bethe (BEB) model of Kim and Rudd (Phys. Rev. A 50, 3954), a formula with no fitted constant, on the binding and kinetic energies of Hartree–Fock orbitals from PySCF 2.15.1. Those are in def2-TZVP. The level with the largest share (67%) of the orbital that ωB97X-D3(BJ)'s ion lacks is moved to ωB97M-V's vertical ionisation energy, as is any that lies above that, and the others keep Hartree–Fock's energies, which are often too deep. The rates depend strongly on those levels, so they're rougher than the peak. It's the total over all the ions that a collision gives, but leaves out excitation followed by autoionisation. Orbitals of like energies are listed together. Atoms beyond Ne have that basis uncontracted, and SBKJC core potentials, after Huo and Kim (Chem. Phys. Lett. 319, 576). Ionisation from those cores is left out.", "on_G₀W₀'s_levels": "The same sum, on ωB97X-D3(BJ)'s orbitals in that basis, with their binding energies from PySCF's G₀W₀ (density-fitted, by analytic continuation), and with no level moved. Each estimates a band of the photoelectron spectrum, without spin–orbit coupling, though beyond about 20 eV a real band often breaks up into satellites. Levels that DFT puts deeper than 40 eV only keep DFT's energies, and are marked so. A level's make-up is Löwdin's, in the free atoms' orbitals.", "dipole_and_polarisability": "ωB97M-V without its VV10 term, in PySCF, with all electrons in x2c-TZVPPall and diffuse functions. The polarisability is the electronic part alone, from the dipole in small static fields."}, "checks_against_measurements": ["On 1 measured peak cross section of a transition metal's compound, BEB on Hartree–Fock's levels is off by 0.30 Å² (2.0%), but that is too few to judge. BEB on G₀W₀'s levels is off by 9.7%.", "The rates, and the cross sections away from the peak, aren't checked.", "On 23 measured first photoelectron bands of transition metals' compounds (mostly closed shells), G₀W₀ is off by a mean of 0.25 eV (2.6%) and at most 0.7 eV, which passes the limit of 5% that was set beforehand. Their deeper levels aren't checked.", "On 16 measured polarisabilities (of hydrides, halides, three metallocenes and OsO4), ωB97M-V is off by a mean of 0.31 Å³ (3.6%), which passes the limit of 6% that was set beforehand, as do its trends. It had no case like this one, so this counts as unchecked."], "vertical_ionisation_energy_eV": {"ωB97M-V": 9.55, "PBE0-D3(BJ)": 9.18, "r²SCAN-D4": 8.85, "B2GP-PLYP-D3(BJ)": 8.95, "CCSD(T)": 9.22}, "Hartree–Fock_orbitals_[binding_eV,kinetic_eV,electrons]": [[11.4, 31.4, 2, "moved to the ionisation energy"], [11.5, 35.4, 2], [11.9, 19.6, 2], [12.4, 20.4, 2], [12.5, 28.7, 2], [13.6, 22.0, 6], [14.1, 22.9, 2], [14.9, 32.9, 2], [15.6, 34.0, 4], [17.4, 56.3, 4], [28.7, 14.7, 4], [30.1, 16.1, 4], [64.8, 60.4, 6], [92.3, 37.5, 2]], "BEB_cross_section_Å²": {"10 eV": 0.0662, "12 eV": 0.43, "15 eV": 2.28, "20 eV": 6.55, "30 eV": 12.1, "50 eV": 16.5, "70 eV": 17.3, "100 eV": 16.7, "200 eV": 13.1, "500 eV": 7.6, "1000 eV": 4.58}, "its_peak": {"eV": 72, "Å²": 17.3}, "BEB_rate_coefficient_for_Maxwellian_electrons_m³_per_s": {"kT = 2 eV": {"value": 3.6e-16, "with_the_methods'_highest_and_lowest_ionisation_energies": [3.6e-16, 4.5e-16]}, "kT = 3 eV": {"value": 3.2e-15, "with_the_methods'_highest_and_lowest_ionisation_energies": [3.2e-15, 3.6e-15]}, "kT = 5 eV": {"value": 2.2e-14, "with_the_methods'_highest_and_lowest_ionisation_energies": [2.2e-14, 2.4e-14]}, "kT = 10 eV": {"value": 1.2e-13, "with_the_methods'_highest_and_lowest_ionisation_energies": [1.2e-13, 1.2e-13]}}, "on_G₀W₀'s_levels": {"G₀W₀_levels_[binding_eV,kinetic_eV,electrons,make-up]": [[9.6, 46.8, 4, "42% Br 4p, 36% Ru 4d"], [11.0, 20.0, 2, "90% Br 4p"], [11.3, 24.4, 2, "52% Cl 3p, 45% Br 4p"], [11.4, 21.6, 2, "57% Br 4p, 42% Cl 3p"], [12.3, 21.1, 2, "51% Br 4p, 45% Cl 3p"], [12.5, 21.7, 4, "68% Cl 3p, 30% Br 4p"], [13.1, 22.8, 2, "62% Br 4p, 23% Cl 3p"], [13.7, 37.8, 4, "44% Ru 4d, 28% Br 4p"], [13.8, 42.7, 2, "60% Ru 4d, 28% Cl 3p"], [14.1, 39.4, 2, "48% Ru 4d, 45% Cl 3p"], [14.2, 37.5, 2, "56% Cl 3p, 36% Ru 4d"], [24.5, 15.1, 4, "91% Br 4s"], [25.3, 16.2, 4, "89% Cl 3s"], [56.4, 60.4, 6, "99% Ru 4p", "DFT's"], [79.9, 37.6, 2, "98% Ru 4s", "DFT's"]], "BEB_cross_section_Å²": {"10 eV": 0.0959, "12 eV": 0.851, "15 eV": 3.79, "20 eV": 8.96, "30 eV": 15.3, "50 eV": 19.9, "70 eV": 20.5, "100 eV": 19.6, "200 eV": 15.2, "500 eV": 8.73, "1000 eV": 5.24}, "its_peak": {"eV": 68, "Å²": 20.6}, "BEB_rate_coefficient_for_Maxwellian_electrons_m³_per_s": {"kT = 2 eV": 5.7e-16, "kT = 3 eV": 4.8e-15, "kT = 5 eV": 3.1e-14, "kT = 10 eV": 1.6e-13}, "agreement": "Its first level, at 9.56 eV, is within 1% of ωB97M-V's vertical ionisation energy without its spin–orbit shift. Its peak is 19% above that on Hartree–Fock's levels, and its rate at kT = 3 eV is 51% above theirs."}, "in_ωB97M-V": {"dipole_moment_D": 0.26, "mean_polarisability_Å³": 18.0}, "atoms_in_ωB97X-D3(BJ)_Å": "Ru 0.000 0.000 0.000; Cl -0.724 -0.073 2.034; Cl -1.182 -1.205 -1.348; Br 0.014 2.179 -0.726; Br 2.184 -0.709 -0.064", "run_times": ["ωB97X-D3(BJ) relaxations of a neutral species, with its vibrations, and its single points in four functionals and with spin–orbit coupling, and its ions at that structure, its Hartree–Fock orbitals and its dipole in small fields, in PySCF (5 atoms): 3,268 s on 8 vCPUs (AMD EPYC).", "a repeat of a neutral's Hartree–Fock orbitals, in PySCF (5 atoms): 15 s on 16 vCPUs (AMD EPYC).", "ωB97X-D3(BJ) single points of a neutral and its cation, with the neutral's Hartree–Fock orbitals and G0W0 levels, in PySCF (5 atoms): 116 s on 4 vCPUs (Intel Xeon)."]}